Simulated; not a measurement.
{"formula": "C8H6O5Pb", "space_group": "P2_1/c", "property": "Bader charges", "method": {"name": "r²SCAN+rVV10, with Bader's analysis of the density", "program": "our DFT code", "known_error": "In our tests on over 100 crystals, our DFT code's and VASP's mean charges of an element differed by 0.01 e in the median, and by about 0.3 e at most, in perchlorates, where our DFT code's match a calculation with all the electrons."}, "notes": ["Sites are numbered by element in the order of the structure's list, and are given only where an element's atoms differ by 0.05 e or more.", "A Bader charge is not an oxidation state: in a salt it's usually smaller, and in an alloy it also counts how the atoms share the space.", "Our own script averages the atoms' charges, and gives any maximum of the density on a bond between two like atoms of a non-metal or metalloid to those atoms.", "The values leave out spin–orbit coupling.", "The remaining notes are on the crystal's structure and ground state.", "The gap in r²SCAN+rVV10 is typically 20 to 30% too narrow, by our tests."], "structure": {"cell": {"a": 10.627, "b": 7.429, "c": 10.901, "beta": 109.09}, "sites": [["Pb", "4e", 0.0348, 0.0289, 0.2021], ["H", "4e", 0.0804, 0.0948, 0.589], ["H", "4e", 0.0741, 0.6362, 0.9808], ["H", "4e", 0.323, -0.0015, 0.2163], ["H", "4e", 0.3422, 0.72, 0.95], ["H", "4e", 0.4179, 0.2254, 0.4138], ["H", "4e", 0.4388, 0.5041, 0.1478], ["C", "4e", 0.2158, 0.1141, 0.9706], ["C", "4e", 0.2338, 0.6326, 0.2068], ["C", "4e", 0.3559, 0.1377, 0.057], ["C", "4e", 0.3766, 0.642, 0.29], ["C", "4e", 0.3959, 0.063, 0.181], ["C", "4e", 0.4164, 0.7211, 0.4133], ["C", "4e", 0.4501, 0.2193, 0.011], ["C", "4e", 0.4715, 0.5653, 0.2431], ["O", "4e", 0.0032, 0.1598, 0.5983], ["O", "4e", 0.1407, 0.0097, 0.0091], ["O", "4e", 0.1469, 0.7005, 0.2506], ["O", "4e", 0.1758, 0.1863, 0.8602], ["O", "4e", 0.2065, 0.5567, 0.0978]], "relaxed_in": "r²SCAN+rVV10", "starting_structure": "a measured one from the Crystallography Open Database"}, "values": {"mean_charges_e": {"Pb": 1.53, "H": 0.27, "C": 0.4, "O": -1.27}, "charges_of_unlike_sites_e": {"H1": 0.63, "H2": 0.64, "H3": 0.05, "H4": 0.09, "H5": 0.08, "H6": 0.09, "C1": 1.68, "C2": 1.7, "C3": -0.02, "C4": -0.03, "C5": -0.03, "C6": -0.04, "C7": -0.02, "C8": -0.02}, "mean_basin_volumes_Å3": {"Pb": 22.3, "H": 4.6, "C": 9.1, "O": 15.9}}, "ground_state": {"method": "r²SCAN+rVV10", "program": "our DFT code", "energy_above_hull_meV_per_atom": 134, "magnetic_order": "none"}, "run_times": {"this_property": ["Our DFT code, r²SCAN+rVV10 single point with Bader charges (80 atoms, 48 k-points): 52 s on 16 vCPUs (AMD EPYC)."]}}